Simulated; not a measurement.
{"formula": "AcGaRuO6", "space_group": "P-31c", "property": "relaxed structure and formation energy", "method": {"name": "r²SCAN", "program": "dft", "known_error": "On oxides and halides in our tests, it missed measured formation enthalpies by 0.07 eV per atom and volumes by 1% on average."}, "notes": ["A learned potential took the relaxation's first steps, and DFT finished it. No distortion of lower symmetry was looked for, except any that an order of spins or orbitals brings, so the crystal may be unstable against one.", "The values with spin–orbit coupling rest on a further run, with no atom moved and the spins started along c. All the others leave it out.", "The hull is built from a list of measured and predicted phases of these elements, in the same method. Most of those were relaxed by a learned potential and then loosely by DFT, which in a few left the potential's cell as it was.", "In our tests the cohesive energies of 22 transition metals missed by 0.4 eV per atom on average, and a compound carries its elements' errors in proportion.", "Our list of phases has no other structure of this formula, so none was compared.", "Actinium has no stable isotope, so this crystal is radioactive.", "Its gap is called direct or indirect in the zone of the magnetic cell, which is twice as large as the crystal's primitive cell and folds its bands.", "The magnetic orders were compared without spin–orbit coupling, which is strong on Ru, and can change which is lowest.", "r²SCAN can choose the wrong magnetic order, or give one to a crystal that really has none."], "caution": "Some of these results are doubtful; see the notes after them.", "structure": {"cell": {"a": 5.165, "c": 10.64}, "sites": [["Ga", "2c", "1/3", "2/3", 0.25], ["Ac", "2b", 0, 0, 0], ["Ru", "2d", "2/3", "1/3", 0.25], ["O", "12i", 0.0085, 0.3903, 0.6471]], "relaxed_in": "r²SCAN", "before_relaxation": {"source": "a calculated one from the Alexandria database", "space_group": "P-31c", "cell": {"a": 5.232, "c": 10.678}, "sites": [["Ga", "2c", "1/3", "2/3", 0.25], ["Ac", "2b", 0, 0, 0], ["Ru", "2d", "2/3", "1/3", 0.25], ["O", "12i", 0.0084, 0.3842, 0.6469]]}}, "values": {"formation_energy_eV_per_atom": -2.046, "energy_above_hull_meV_per_atom": 42, "cohesive_energy_eV_per_atom": 5.35, "band_gap_eV": 0.32, "gap_is_direct": false, "least_direct_gap_eV": 0.34, "density_g_per_cm3": 6.67, "volume_Å3_per_atom": 13.65, "magnetic_order": "antiferromagnetic", "kind_of_order_is_decided_in_this_method": true, "net_moment_μB_per_formula_unit": 0.0, "formation_energy_with_spin_orbit_eV_per_atom": -2.046, "band_gap_with_spin_orbit_eV": 0.32, "dimensions_of_bonding": 3, "is_polar": false, "nearest_neighbours_Å": {"Ru–O": 1.91, "Ga–O": 1.97, "Ac–O": 2.53}, "neighbours": {"Ga": "6 O at 1.97 Å [GaO₆ octahedron, angles 78 to 99°]", "Ac": "6 O at 2.53 Å [AcO₆ octahedron, angles 86 to 94°]", "Ru": "6 O at 1.91 Å [RuO₆ octahedron, angles 81 to 99°]", "O": "1 Ru at 1.91 Å, 1 Ga at 1.97 Å (Ru–O–Ga 100°) and 1 Ac at 2.53 Å"}, "shortest_distances_of_other_pairs_Å": {"Ga–Ru": 2.98, "Ga–Ac": 4.0, "Ac–Ru": 4.0}, "lowest_mixture_of_other_formulas": [{"formula": "Ac3Ru2O10", "space_group": "C2/m", "share_of_atoms": 0.333, "formation_energy_eV_per_atom": -2.457, "structure_is_by_analogy": true}, {"formula": "Ac4Ru6O19", "space_group": "I23", "share_of_atoms": 0.322, "formation_energy_eV_per_atom": -2.134, "structure_is_by_analogy": true}, {"formula": "Ga2O3", "space_group": "C2/m", "share_of_atoms": 0.278, "formation_energy_eV_per_atom": -2.087, "structure_is_from": "the Materials Project"}, {"formula": "O2", "space_group": "C2/m", "share_of_atoms": 0.067, "formation_energy_eV_per_atom": -0.028, "structure_is_from": "the Materials Project"}], "energy_above_that_mixture_meV_per_atom": 42}, "notes_on_the_results": {"notes": ["Through its 6 O, Ga shares edges with 3 Ru, and corners with 6 Ac. Through its 6 O, Ac shares corners with 6 Ga and 6 Ru. Through its 6 O, Ru shares edges with 3 Ga, and corners with 6 Ac.", "The formation energy is relative to α-Ga, fcc Ac, hcp Ru and O₂ molecules.", "In its magnetic order, a distortion strains the crystal by up to 2.4% and shifts atoms by up to 0.08 Å, which is averaged out in the structure that is given. Before that averaging, Ru has 6 O (2 at 1.86 and 4 at 1.94 Å).", "Spin–orbit coupling changes the gap by at most a third, and on average narrows the direct gaps by under a third of the least one, so the bands are taken not to be inverted by it. Its band edges weren't searched for again with spin–orbit coupling, so its gap with that may be too wide.", "Without a U, the gap in r²SCAN of a compound with moments on an open d shell can be several times too narrow."]}, "run_times": {"relaxation_and_ground_state": ["The learned potential PET-MAD, first guess at the structure, which DFT may not use (18 atoms): 8 s on 4 vCPUs (AMD EPYC).", "r²SCAN single point, 6 runs (18 atoms): from 20 s (108 k-points, light settings) to 64 s (108 k-points, spin-polarised, light settings) on 4 vCPUs (Intel Xeon), summing to 4.5 min.", "r²SCAN single point, 13 runs (spin-polarised): from 17 s (36 atoms, 48 k-points, light settings) to 3.4 min (36 atoms, 200 k-points) on 16 vCPUs, summing to 13 min.", "r²SCAN relaxation, 3 runs (spin-polarised): from 89 s (18 atoms, 196 k-points, 7 steps) to 28 min (36 atoms, 90 k-points, 11 steps) on 16 vCPUs (Intel Xeon), summing to 38 min.", "r²SCAN single point with band energies, 3 runs (36 atoms, spin-polarised): from 59 s (30 k-points, bands at 14 k-points) to 1.8 min (90 k-points, bands at 29 k-points) on 16 vCPUs, summing to 4.2 min.", "r²SCAN+SOC single point with band energies (36 atoms, 30 k-points, bands at 14 k-points): 14 min on 16 vCPUs (Intel Xeon).", "Together these used 19 vCPU-hours."]}}